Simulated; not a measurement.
{"formula": "NaOH·4H2O", "space_group": "P2_12_12_1", "property": "band gap under pressure", "method": {"name": "r²SCAN+rVV10, from cells of slightly less and more volume with the shape and atoms relaxed, at 0 K", "program": "dft", "known_error": "In our tests of r²SCAN on nine mostly stiff crystals without moments, the gap's dE/d ln V was on average 1.0 eV from the measured one and its dE/dP 7 meV per GPa, though a soft crystal's error per GPa can be many times that."}, "notes": ["Its molecules, chains or layers are only weakly bound to one another, so the modulus, and any slope per GPa, is rough.", "The remaining notes are on the crystal's structure and ground state.", "The gap in r²SCAN+rVV10 is typically 20 to 30% too narrow, by our tests."], "values": {"gap_slope_with_pressure_meV_per_GPa": 193, "gap_slope_with_log_volume_eV": -3.23, "least_direct_gap_slope_with_log_volume_eV": -3.14, "hydrostatic_bulk_modulus_GPa": 16.7}, "structure": {"cell": {"a": 6.152, "b": 6.072, "c": 12.887}, "sites": [["Na", "4a", 0.013, 0.2573, 0.2503], ["O", "4a", 0.068, 0.532, 0.5486], ["O", "4a", 0.0761, 0.5822, 0.949], ["O", "4a", 0.146, 1.0037, 0.1278], ["O", "4a", 0.154, 0.9924, 0.371], ["O", "4a", 0.2144, 0.4704, 0.742], ["H", "4a", 0.0646, 0.7418, 0.9489], ["H", "4a", 0.0656, 0.0183, 0.0606], ["H", "4a", 0.0888, 0.6895, 0.5508], ["H", "4a", 0.0731, 0.0209, 0.435], ["H", "4a", 0.1197, 0.5073, 0.7994], ["H", "4a", 0.1389, 0.492, 0.6748], ["H", "4a", 0.1952, 0.0312, 0.8942], ["H", "4a", 0.2053, 0.0284, 0.6085], ["H", "4a", 0.2181, 0.5432, 0.9851]], "relaxed_in": "r²SCAN+rVV10", "starting_structure": "a calculated one from the Materials Project"}, "ground_state": {"method": "r²SCAN+rVV10", "program": "dft", "energy_above_hull_meV_per_atom": 3, "band_gap_eV": 5.22, "magnetic_order": "none"}, "notes_on_the_results": {"notes": ["With 2% less and more volume (steps of 0.02 in ln V), and the shape and atoms relaxed, the pressure changes by +0.33 and −0.33 GPa, which is a bulk modulus of 16.7 GPa. Each 1% of volume changes a by 0.44%, b by 0.41% and c by 0.15%.", "The r²SCAN+rVV10 gap changes by +65 meV when squeezed and by −65 meV when stretched, so dE/d ln V is −3.23 eV and dE/dP is 193.3 meV per GPa.", "The least direct gap changes by +63 meV when squeezed and by −63 meV when stretched, so its dE/d ln V is −3.14 eV and its dE/dP is 187.7 meV per GPa."]}, "run_times": {"this_property": ["r²SCAN+rVV10 relaxation in a fixed cell, 8 runs (60 atoms, 72 k-points): from 23 s (1 step) to 1.7 min (6 steps) on 16 vCPUs (AMD EPYC), summing to 6.7 min.", "r²SCAN+rVV10 single point with band energies, 3 runs (60 atoms, 18 k-points): from 15 s (bands at 28 k-points) to 17 s (bands at 29 k-points) on 16 vCPUs (AMD EPYC), summing to 48 s.", "Together these used 2.0 vCPU-hours."]}}